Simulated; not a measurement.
{"what": "The least recoil energy that knocks SiCl₃ off a surface, as in sputtering and in the ion step of plasma atomic layer etching", "surface": "Si(111), with one H on each top Si atom, then modified (added HCl: 4 in the cell, or 3.5 per nm²)", "kick": "It's given to the group SiCl₃, led by its Si, along the outward normal. All its atoms get the same velocity, whereas a real collision usually hits one. Of a recoil of the Si alone, only 21% would be the motion of the group as a whole, so its threshold could be quite different.", "series": "Other records change the material, its ending, the modifier, its coverage, the kicked atoms or the angle.", "method": "Born–Oppenheimer molecular dynamics in plane-wave PAW DFT, with r²SCAN in VASP, a cutoff of 400 eV and no dipole correction. It has a shifted 2×2 mesh, Gaussian smearing of 0.08 eV, whose free energy it follows, and the PAW files Cl, H and Si.", "search": "The kicked atoms are given one common velocity, and the rest start still, at 0 K. Velocity Verlet moves them on VASP's forces, with no thermostat and a time step that keeps each move under about 0.1 Å. As bonds stretch, the electrons are solved again from spin-polarised starts, and a lower state is taken. A trial near the threshold then goes back to about where that state became the lower. The energy that it still gains is added to the outward motion of the kicked atoms and their ligands. A trial ends once the leading atom has turned back, or has come clear, with whatever it carries, by 2.5 Å more than the covalent radii's sum and at least 4 Å, or by 0.8 Å less once it's over the whole slab and pulled by under 0.2 eV/Å. One that does neither in 1.6 ps or 700 steps, or that nears the slab's next image, counts as not leaving. One that is clear counts as leaving if it has energy to spare. That is its kinetic energy along the normal, less the binding that remains and the numerical drift of the total energy, of which a hot molecule, or one with atoms that weren't kicked, is charged only its rise's share. The binding comes from the slab and the fragment calculated apart, each neutral and as it stands. Kicks are tried until one that takes it off and one that doesn't lie within 6%. That assumes that a stronger kick never does less, which can fail where the atom runs into others or can take them with it. Where that seemed likely, a weaker kick was tried too.", "limits": "This is one site and one direction, and counts only the first flight. What leaves is taken to be neutral, and the electrons stay in their lowest state that was found. Their total spin is free to change, which a real flight may be too quick for, and would then cost more. There are no vibrations, which would spread the threshold, and no spin–orbit coupling, which would lower it for a heavy open-shell atom. It isn't the ion energy at which sputtering begins, since an ion passes on only part of its energy, and that has to be turned outwards.", "check_against_measurements": "Three thresholds in r²SCAN were checked against electron-beam damage. A threshold's largest part is the energy to free an atom, which was checked by 24 elements' cohesive energies, without zero-point or spin–orbit terms. In r²SCAN those are a mean of 0.36 eV (6%) off, and the differences between elements 0.51 eV (25%), of which 94% have the right sign. The three thresholds meet the marks that were set beforehand, but those differences miss theirs, of 20%, so a comparison between elemental solids is rough. Si's own cohesive energy is 4.67 eV, 0.2% over its sublimation enthalpy at 298 K (CODATA, 1989). Its bonds to other elements weren't checked.", "slab": "Cl₄H₂₂Si₅₄, over 115 Å². The slab was cut from the bulk crystal, with 3 bilayers and an H-capped back. The lowest bilayer and its H are held. The modified layer is the lowest, in r²SCAN+rVV10 in our DFT code, of those that learned potentials proposed after 6,806 trial structures. A plasma leaves a layer that is less ordered, and often thicker. Its lattice is r²SCAN+rVV10's, from our DFT code. Its free atoms were relaxed in r²SCAN in VASP, to a largest force of 0.04 eV/Å.", "threshold_in_r²SCAN": {"eV": 3.77, "between_eV": [3.582, 3.779], "found": "where the spare energy vanishes, by interpolation", "the_Si_leaves_just_above_it_as": "SiCl₃", "ratio_to_the_frozen_removal_energy": 1.35}, "the_kicked_atoms": {"about": "In r²SCAN, before the kick. Bonds are judged by distance, up to 1.25 times the covalent radii's sum, but none is counted between a compound's cations, and only one for an H on a non-metal. Bader's charges scatter by about 0.1 e between like atoms, and divide a bond between the host's own atoms unreliably.", "kicked_mass_Da": 134.4, "depth_of_the_Si_under_the_highest_atom_Å": 1.1, "bonds_to_the_rest_Å": {"Si–Si": [2.35]}, "bonds_within_the_group_Å": {"Si–Cl": [2.04, 2.04, 2.05]}, "Bader_charges_e": {"the_kicked_Si": 1.9, "the_whole_group": -0.31, "mean_of_the_atoms_that_hold_it": {"Si": 0.09}}, "the_slab's_gap_on_these_k_points_eV": 1.58}, "frozen_removal_energy": {"about": "The energy to take the kicked atoms far away with every atom frozen, theirs and the slab's, as single points on the r²SCAN structure. The slab and the free atoms are each neutral, and each the lowest that a few starting spins led to. The other methods start from r²SCAN's electronic states, and only rVV10 has long-range dispersion. Nothing relaxes, so it's more than a desorption energy.", "eV": {"r²SCAN": 2.79, "r²SCAN+rVV10": 3.15, "PBEsol": 2.9, "RPBE": 2.17, "HSE06": 2.71}, "the_methods": "agree that it costs energy", "spread_eV": 0.97, "spread_%_of_r²SCAN's": 34.9, "moments_in_r²SCAN_μB": {"free SiCl₃": 1, "the slab that is left": 1.0}}, "trials_in_r²SCAN": [{"kick_eV": 3.395, "outcome": "the Si turned back", "after_fs": 247, "steps_calculated": 113, "highest_rise_of_the_group's_centre_Å": 1.92, "gained_by_changes_of_spin_state_eV": 0.01, "drift_of_the_total_energy_%_of_the_kick": -0.4}, {"kick_eV": 3.582, "outcome": "SiCl₃ comes clear, but would fall back", "after_fs": 223, "steps_calculated": 102, "highest_rise_of_the_group's_centre_Å": 2.14, "kinetic_energy_along_the_normal_eV": 0.01, "binding_that_remains_eV": 0.13, "spare_eV": -0.1, "gained_by_changes_of_spin_state_eV": 0.03, "drift_of_the_total_energy_%_of_the_kick": -0.6}, {"kick_eV": 3.779, "outcome": "SiCl₃ leaves", "after_fs": 210, "steps_calculated": 96, "highest_rise_of_the_group's_centre_Å": 2.33, "kinetic_energy_along_the_normal_eV": 0.08, "binding_that_remains_eV": 0.11, "spare_eV": 0.0, "gained_by_changes_of_spin_state_eV": 0.04, "drift_of_the_total_energy_%_of_the_kick": -0.9}, {"kick_eV": 3.987, "outcome": "SiCl₃ leaves", "after_fs": 199, "steps_calculated": 91, "highest_rise_of_the_group's_centre_Å": 2.47, "kinetic_energy_along_the_normal_eV": 0.2, "binding_that_remains_eV": 0.1, "spare_eV": 0.13, "gained_by_changes_of_spin_state_eV": 0.03, "drift_of_the_total_energy_%_of_the_kick": -0.9}, {"kick_eV": 4.206, "outcome": "SiCl₃ leaves", "after_fs": 197, "steps_calculated": 90, "highest_rise_of_the_group's_centre_Å": 2.64, "kinetic_energy_along_the_normal_eV": 0.33, "binding_that_remains_eV": 0.07, "spare_eV": 0.3, "gained_by_changes_of_spin_state_eV": 0.02, "drift_of_the_total_energy_%_of_the_kick": -1.2}], "the_slowest_flight_that_left": {"about": "In r²SCAN, after the kick of 3.779 eV. The rise, the kinetic energy and the pull are along the normal, for the centre of mass of the kicked atoms with any ligands that hung on them, less any that have broken away. Their moment is that within the PAW spheres, which hold only part of it.", "columns": ["fs", "rise_Å", "kinetic_energy_eV", "the_cell's_potential_energy_eV", "pull_back_eV_per_Å", "moment_μB"], "rows": [[22.79, 0.51, 3.14, 0.5, 1.85, 0.0], [49.19, 1.02, 2.13, 1.33, 2.05, 0.0], [82.19, 1.52, 1.1, 2.36, 2.01, 0.0], [137.19, 2.01, 0.22, 3.26, 1.39, 0.0]], "hardest_pull_eV_per_Å": 2.1, "at_a_rise_of_Å": 1.28, "as_SiCl₃_comes_clear": {"angle_from_the_normal_deg": 34, "kinetic_energy_of_its_sideways_motion_eV": 0.04, "kinetic_energy_of_its_rotation_and_vibration_eV": 0.05, "kinetic_energy_of_the_slab_eV": 0.69, "largest_move_of_an_atom_of_the_slab_Å": 0.46}}, "tests_of_the_method": {"The frozen removal energy in r²SCAN on a Γ-centred 3×3 mesh": {"eV": 2.79, "difference_eV": 0.0, "difference_%": 0.0}}, "structure": {"about": "In Å, with atoms counted from 0.", "cell": [[11.531, 0.0, 0.0], [-5.766, 9.986, 0.0], [0.0, 0.0, 26.0]], "symbols": ["Si", "Si", "Si", "Si", "Si", "Si", "Si", "Si", "Si", "Si", "Si", "Si", "Si", "Si", "Si", "Si", "Si", "Si", "H", "H", "H", "H", "H", "H", "H", "H", "H", "Si", "Si", "Si", "Si", "Si", "Si", "Si", "Si", "Si", "Si", "Si", "Si", "Si", "Si", "Si", "Si", "Si", "Si", "Si", "Si", "Si", "Si", "Si", "Si", "Si", "Si", "Si", "Si", "Si", "Si", "Si", "Si", "Si", "Si", "Si", "Si", "H", "H", "Cl", "H", "H", "Cl", "Cl", "H", "Cl", "H", "H", "H", "H", "H", "H", "H", "H"], "positions": [[1.922, 7.767, 3.496], [5.766, 1.11, 3.496], [3.844, 4.438, 3.496], [5.766, 7.767, 3.496], [9.609, 1.11, 3.496], [7.687, 4.438, 3.496], [-1.922, 7.767, 3.496], [1.922, 1.11, 3.496], [0.0, 4.438, 3.496], [0.0, 6.658, 4.28], [3.844, 0.0, 4.28], [1.922, 3.329, 4.28], [3.844, 6.658, 4.28], [7.687, 0.0, 4.28], [5.766, 3.329, 4.28], [-3.844, 6.658, 4.28], [0.0, 0.0, 4.28], [-1.922, 3.329, 4.28], [1.922, 7.767, 2.0], [5.766, 1.11, 2.0], [3.844, 4.438, 2.0], [5.766, 7.767, 2.0], [9.609, 1.11, 2.0], [7.687, 4.438, 2.0], [-1.922, 7.767, 2.0], [1.922, 1.11, 2.0], [0.0, 4.438, 2.0], [3.828, 6.651, 6.627], [7.695, 0.006, 6.635], [5.754, 3.332, 6.634], [-3.845, 6.665, 6.634], [-5.766, 9.967, 6.612], [-1.919, 3.338, 6.619], [-0.007, 6.67, 6.625], [3.854, 0.008, 6.642], [1.928, 3.315, 6.638], [1.898, 5.537, 7.401], [0.012, 8.887, 7.435], [3.849, 2.216, 7.478], [5.757, 5.554, 7.409], [3.849, 8.867, 7.415], [7.69, 2.239, 7.393], [-1.919, 5.552, 7.408], [-3.839, 8.891, 7.42], [-0.005, 2.194, 7.361], [5.751, 5.561, 9.76], [3.898, 8.806, 9.76], [7.708, 2.336, 9.729], [-1.929, 5.589, 9.751], [-3.836, 8.88, 9.77], [-0.137, 5.002, 13.074], [1.87, 5.538, 9.746], [0.038, 8.887, 9.796], [3.884, 2.213, 9.87], [3.806, 4.477, 10.517], [1.959, 7.748, 10.534], [5.877, 1.133, 10.561], [7.673, 4.513, 10.532], [5.801, 7.743, 10.55], [6.353, 0.977, 12.862], [-0.056, 4.635, 10.756], [-1.918, 7.784, 10.508], [2.189, 0.931, 10.877], [-0.009, 2.137, 8.847], [9.76, 0.203, 10.274], [3.653, 4.691, 12.582], [7.676, 4.5, 12.022], [-1.973, 7.724, 11.995], [5.997, 2.652, 13.961], [8.366, 0.605, 13.026], [2.706, 0.584, 12.231], [5.382, -0.569, 13.779], [-0.159, 3.171, 10.565], [8.991, 1.782, 10.212], [1.964, 7.705, 12.02], [0.614, 3.926, 13.762], [0.918, 1.664, 11.059], [5.798, 7.737, 12.042], [0.425, 6.32, 13.445], [-1.558, 4.95, 13.501]], "held_atoms": [0, 1, 2, 3, 4, 5, 6, 7, 8, 9, 10, 11, 12, 13, 14, 15, 16, 17, 18, 19, 20, 21, 22, 23, 24, 25, 26], "kicked_atoms": [59, 68, 69, 71], "direction_of_the_kick": [0, 0, 1], "moves_of_over_0.2_Å_by_the_end_of_the_trial_at_3.779_eV": {"Si 54": [0.1, -0.08, 0.16], "Si 56": [-0.03, -0.02, -0.22], "Si 59": [-0.19, 0.05, 2.3], "Cl 65": [0.39, -0.17, 0.18], "Cl 68": [-0.41, 0.16, 2.06], "Cl 69": [-0.28, 0.08, 2.77], "Cl 71": [-0.36, 0.08, 2.19], "H 73": [-0.06, 0.02, 0.26], "H 75": [0.2, 0.2, 0.09], "H 78": [-0.21, 0.12, 0.04], "H 79": [0.04, -0.18, 0.14]}}, "run_times": ["r²SCAN relaxation in VASP (80 atoms): 433 s on 32 vCPUs (AMD EPYC).", "single point in VASP (r²SCAN), 8 runs (76 to 80 atoms): 114 to 346 s each on 32 vCPUs (AMD EPYC, Intel Xeon).", "single points of a free atom or molecule in VASP, in several spin states (r²SCAN), 5 runs (4 atoms): 63 to 97 s each on 16 vCPUs (AMD EPYC, Intel Xeon).", "a leg of a r²SCAN trajectory in VASP, 7 runs (80 atoms): 1,133 to 4,607 s each on 32 vCPUs (AMD EPYC).", "single points in VASP (r²SCAN, r²SCAN+rVV10, PBEsol, RPBE), 2 runs (76 to 80 atoms): 117 to 180 s each on 32 vCPUs (AMD EPYC, Intel Xeon).", "single points of a free atom or molecule in VASP, in several spin states (r²SCAN, r²SCAN+rVV10, PBEsol, RPBE) (4 atoms): 110 s on 16 vCPUs (AMD EPYC).", "r²SCAN single point in VASP, with Bader's charges by critic2 (80 atoms): 98 s on 32 vCPUs (Intel Xeon).", "single points in VASP (r²SCAN, HSE06), 2 runs (76 to 80 atoms): 904 to 1,340 s each on 32 vCPUs (AMD EPYC, Intel Xeon).", "single points of a free atom or molecule in VASP, in several spin states (r²SCAN, HSE06) (4 atoms): 94 s on 16 vCPUs (AMD EPYC)."]}